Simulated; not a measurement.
{"formula": "KLi2Bi3S6", "space_group": "C2/m", "property": "orbital make-up of the electronic states", "method": {"name": "r²SCAN, with Löwdin's projections of the states", "program": "our DFT code", "known_error": "In our tests on 61 crystals, our DFT code and VASP agreed within 0.05 eV on a centre and 1 point on a share nine times in ten, but another choice of orbitals often changes a share by 10 to 60% of itself, and typically moves a centre by 0.1 eV, or by 0.3 for an early metal's d and 0.7 for a metal's p."}, "notes": ["Our DFT code projects the states on free atoms' orbitals, made orthogonal by Löwdin's method, and our own script averages over energy, so counts and shares are approximate.", "A shell's centre is the mean energy of the middle 80% of its filled states, over all its element's atoms, and its marks are the means around their 10% and 90% points. Its count includes its share of the bonds, so a formally empty shell has one too.", "Energies are from the valence-band top, and states are counted down to −17 eV. A shell may have gaps between its marks, so its centre is a mean and needn't be a level. Weight in a distant band can pull a mark far out, and the centre too.", "The shares of the highest filled and the lowest empty state are means over any states that are degenerate with them. Those within 0.3 eV can differ, since a flatter band nearby can outweigh that state.", "The rest of the states lies in shells that aren't named, such as most elements' outer s, or in no orbital, as between the atoms. Most metals' empty p shells aren't projected on, so their neighbours' counts and shares take in part of that weight.", "These states are calculated without spin–orbit coupling, which would split Bi 6p.", "The remaining notes are on the crystal's structure and ground state.", "Without spin–orbit coupling, the gap in r²SCAN of a compound of Pb, Bi or Po can be far wider than the real one, as it is in PbTe and Bi₂Te₃.", "With spin–orbit coupling a gap in r²SCAN is usually too narrow, so it needn't be nearer the real one than the gap without."], "structure": {"cell": {"a": 17.369, "b": 4.048, "c": 8.467, "beta": 102.37}, "sites": [["K", "2a", 0, 0, 0], ["Li", "4i", 0.3362, 0, 0.712], ["Bi", "2c", 0, 0, 0.5], ["Bi", "4i", 0.3325, 0, 0.1711], ["S", "4i", 0.1697, 0, 0.6124], ["S", "4i", 0.178, 0, 0.102], ["S", "4i", 0.4844, 0, 0.7198]], "relaxed_in": "r²SCAN", "starting_structure": "a calculated one from the Alexandria database"}, "values": {"filled_shells": {"K 3p": {"electrons_per_atom": 6.0, "centre_eV": -13.0, "lower_mark_eV": -13.2, "upper_mark_eV": -12.3}, "Bi 6s": {"electrons_per_atom": 2.0, "centre_eV": -9.84, "lower_mark_eV": -13.3, "upper_mark_eV": -2.9}, "Bi 6p": {"electrons_per_atom": 2.2, "centre_eV": null, "lower_mark_eV": null, "upper_mark_eV": -2.1}, "S 3p": {"electrons_per_atom": 4.9, "centre_eV": -1.97, "lower_mark_eV": -4.1, "upper_mark_eV": -0.6}}, "shares_within_0.3_eV_of_the_valence_band_top_percent": {"S 3p": 83, "Bi 6s": 13, "Bi 6p": 1, "the rest": 3}, "shares_within_0.3_eV_of_the_conduction_band_bottom_percent": {"Bi 6p": 64, "S 3p": 11, "Bi 6s": 1, "the rest": 23}, "shares_of_the_highest_filled_state_percent": {"S 3p": 85, "Bi 6s": 12, "the rest": 2}, "shares_of_the_lowest_empty_state_percent": {"Bi 6p": 65, "S 3p": 4, "Bi 6s": 1, "the rest": 30}}, "ground_state": {"method": "r²SCAN", "program": "our DFT code", "energy_above_hull_meV_per_atom": 28, "magnetic_order": "none"}, "notes_on_the_results": {"notes": ["Part of Bi 6p lies far down, among the s bands, which pull its lower mark down to −11.7 eV, and can pull its centre too, which comes out at −4.07 eV, so neither is given as a value.", "The highest energy at which K 3p holds most of the states is −12.82 eV, with no empty range between that and the next filled states."]}, "run_times": {"this_property": ["Our DFT code, r²SCAN single point with density of states (12 atoms, 147 k-points, 1,372-point k-mesh for the density of states): 69 s on 16 vCPUs (Intel Xeon)."]}}